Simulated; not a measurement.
{"step": "Al(C2H5)(EtCp)* → Al(C2H5)* + (EtCp)*", "abbreviations": {"EtCp": "ethylcyclopentadienyl, C7H9"}, "face": "Ni₂Al₃(10-11)", "about": "Part of a network of reactions for the thermal atomic layer deposition of Ni2Al3 on itself. The slab was cut from the crystal at rev-vdW-DF2's lattice (a = 4.023, c = 4.895 Å), and is 8.5 Å thick, with its lowest 56% of atoms held and Al outermost. In rev-vdW-DF2 it had the lowest surface energy of 27 endings of 9 low-index faces that aren't polar, each in its smallest cell, at chemical potentials midway between those of the film's equilibria with its two neighbouring solids. In rev-vdW-DF2's tests of this slab with Cl, CO and an adatom, a finer k-mesh than the energies' moved an energy of adsorption by up to 0.01 eV (0.9%), a wider cell (where the site was the same) by 0.01 eV (0.9%), and more held layers by 0.04 eV (2.9%), where the percentages are of those energies' mean size.", "method": "Plane-wave PAW DFT in our DFT code. rev-vdW-DF2 made the structures and vibrations, from starts that learned potentials proposed, and r²SCAN+rVV10, optB88-vdW and RPBE are single points on those structures. optB88-vdW is close kin to rev-vdW-DF2, so their agreement shows little, and RPBE has no dispersion, so it binds large fragments too weakly. A star marks what is adsorbed. Each fragment is alone in its cell on a clean face, where a film that grows is crowded and rough. Energies are electronic, with no zero-point energy unless they say so. The slab is Al96Ni48, with its lowest 80 atoms held, in a cell of 1.93 nm² by 27.5 Å, with a dipole correction. Its k-mesh is 2×2 shifted for structures and 3×3 for energies, which are extrapolated from a Gaussian smearing of 0.2 eV. Each energy had a search for lower electronic states. rev-vdW-DF2's also tested for a magnet, and the other methods have spin only where it found one. Wavenumbers are with the slab held still, so by the reduced mass the stretch of a bond to one of its atoms is too low, by up to about half where that atom is much the lighter. Reactants and products are each at their lowest found, and apart, from runs that aren't among those timed here. Atoms count as bonded within 1.22 times the sum of their covalent radii plus 0.1 Å, and hollows of different stacking aren't told apart.", "search": "The learned potential PET-MAD began 32 scans, and refined the lowest, which it also tried at 24 other places. Another learned potential climbed from 32 copies of the lowest tops. A second search began from a low pose of Al(C2H5)(EtCp)* that DFT had relaxed. DFT tried 5 of the lowest paths, and a lower one may exist. Moves between sites and conformers are taken to be faster than the step. One calculator jumped between all these structures, which is the likely cause of any warning on its trajectory's energy.", "known_errors": ["Against 15 barriers of small molecules on Ru, Rh, Ir and NiAl, derived from measurements (three are those of functionals that match molecular beams, one of them RPBE), the mean absolute error was 0.41 eV (46% of the mean size) in rev-vdW-DF2, 0.50 (55%) in r²SCAN+rVV10, 0.35 (39%) in optB88-vdW and 0.16 (18%) in RPBE. On average rev-vdW-DF2 put the 7 from the gas 0.56 eV (77%) too low, the 5 splittings on the surface 0.29 eV (31%) too low and the 3 recombinations 0.28 eV (22%) too high. In rev-vdW-DF2, 29 differences between them of over 0.2 eV (0.87 on average) were 58% off, and 86% had the right sign. So rev-vdW-DF2 missed our pass mark (0.2 eV and 25%, with differences under 50% off and 85% right in sign). RPBE met it. Trends between faces are barely tested. No measured case had a halogen, a precursor or a large ligand, or was on Mo or a silicide.", "In all 26 whole reactions that were checked against tabulated enthalpies (of metal halides, carbonyls and RuO₄), all four methods put the way from the gaseous precursor to the film too far uphill, by a mean 1.6 to 1.9 eV a molecule (47% to 57% of the mean size). Their spread doesn't show this error, and how it's shared among the steps is unknown.", "A random 162 steps were searched again on PET-MAD alone, about three times as hard and from another seed. In rev-vdW-DF2 its top was over 0.1 eV lower (about 14% of a typical barrier) in 24, and that much higher in 11. Only 10 of the lower ones were converged saddles that lead to the products, and those were at most 0.5 eV lower.", "As a test of the program alone, VASP made r²SCAN+rVV10 single points on the same structures for 1099 steps of smaller fragments without spin. Its barriers differed from our DFT code's by a mean 0.004 eV (0.6% of their mean size), and by at most 0.03."], "outcome": "The top is a saddle that was converged on DFT's forces, with a negative curvature along its mode. DFT relaxations from its two sides gave the structures before and after it. Those could stop at 0.05 eV/Å, so either may be a shelf and no true minimum.", "top_above_the_reactants_eV": {"rev-vdW-DF2": 0.01, "r²SCAN+rVV10": 0.05, "optB88-vdW": 0.01, "RPBE": -0.01, "range": "0.06 eV, of values near zero (0.04 eV without RPBE)"}, "reaction_energy_eV": {"rev-vdW-DF2": -0.66, "r²SCAN+rVV10": -0.65, "optB88-vdW": -0.69, "RPBE": -0.73, "range": "0.08 eV, 12% of their mean size (0.04 eV without RPBE)", "signs": "agree"}, "rates": {"about": "By transition-state theory, at kT/h over the highest in free energy of the top and the two sides, with no tunnelling, diffusion or count of equivalent paths. Where two fragments meet, a constant is per site, and is to be multiplied by both coverages. The adsorbate's atoms vibrate harmonically on a rigid slab, with imaginary modes and those under 50 cm⁻¹ raised to that, which understates the entropy of what is loosely bound.", "°C": [200, 300, 400], "forward": {"rev-vdW-DF2_zero_point_change_to_the_top_eV": -0.01, "rev-vdW-DF2_prefactor_over_the_top_at_300_°C_per_s": "2.6e+12", "log10_rate_constant_per_s": {"rev-vdW-DF2": [12.4, 12.4, 12.4], "r²SCAN+rVV10": [11.9, 12.0, 12.1], "optB88-vdW": [12.4, 12.4, 12.4], "RPBE": [12.6, 12.6, 12.6], "range": [0.7, 0.6, 0.5], "range_without_RPBE": [0.5, 0.4, 0.3]}}, "backward": {"rev-vdW-DF2_zero_point_change_to_the_top_eV": -0.01, "rev-vdW-DF2_prefactor_over_the_top_at_300_°C_per_s": "4.8e+12", "log10_rate_constant_per_s": {"rev-vdW-DF2": [5.6, 6.8, 7.7], "r²SCAN+rVV10": [5.2, 6.6, 7.5], "optB88-vdW": [5.3, 6.6, 7.5], "RPBE": [5.1, 6.5, 7.4], "range": [0.5, 0.3, 0.3], "range_without_RPBE": [0.4, 0.2, 0.2]}}}, "in_rev-vdW-DF2": {"apart": {"Al(C2H5)(EtCp)*": "Al to 4 Al; C to 1 Al (×3)", "Al(C2H5)*": "Al to 4 Al", "(EtCp)*": "C to 1 Al (×3)"}, "along_the_path": {"before": {"eV_against_the_top_on_the_structures_mesh": -0.01, "parting_Al1–C19_Å": 2.39, "bonded": "Al to 4 Al; C to 1 Al (×3)"}, "top": {"eV_against_the_top_on_the_structures_mesh": 0.0, "parting_Al1–C19_Å": 2.58, "bonded": "Al to 4 Al; C to 1 Al (×3)"}, "after": {"eV_against_the_top_on_the_structures_mesh": -0.06, "parting_Al1–C19_Å": 3.22, "bonded": "Al to 4 Al; C to 1 Al (×3)"}}, "at_the_top": {"bonds_to_the_slab_Å": {"Al1–Al(s)": [2.59, 2.67, 2.67, 2.77], "C17–Al(s)": [2.11], "C19–Al(s)": [2.13], "C21–Al(s)": [2.08]}, "own_bonds_Å": {"Al1–C2": 1.99, "C2–C5": 1.54, "C9–C13": 1.54, "C13–C16": 1.5, "C16–C17": 1.48, "C17–C19": 1.55, "C19–C21": 1.56, "C16–C23": 1.37, "C21–C23": 1.49}, "bader_charge_e": -1.7, "bader_charges_e": {"Al1": 0.9, "C2": -0.64, "C5": 0.03, "C9": 0.03, "C13": 0.05, "C16": -0.07, "C17": -0.54, "C19": -0.66, "C21": -0.54, "C23": -0.13}, "work_function_eV": {"clean": 3.88, "with_it": 3.79}, "largest_move_of_a_slab_atom_Å": 0.36, "wavenumbers_cm-1": "21 30 50 71 84 89 106 130 149 160 183 189 218 222 265 274 334 372 454 540 576 587 598 614 694 759 773 797 857 872 896 911 929 953 958 979 990 1025 1045 1072 1101 1154 1157 1195 1212 1219 1229 1287 1306 1356 1359 1396 1419 1440 1444 1451 1452 1515 2860 2883 2913 2915 2938 2940 2943 2953 2956 2970 2979 3012 3013 3073", "structure_Å": "Al1 0.00 0.00 1.88; C2 -0.42 0.26 3.81; H3 -0.50 -0.74 4.28; H4 0.44 0.76 4.29; C5 -1.71 1.06 4.03; H6 -1.64 2.06 3.58; H7 -1.93 1.20 5.10; H8 -2.58 0.56 3.57; C9 5.64 -1.26 4.71; H10 5.17 -0.27 4.67; H11 6.64 -1.15 5.15; H12 5.04 -1.90 5.37; C13 5.73 -1.88 3.30; H14 6.24 -2.86 3.35; H15 6.37 -1.23 2.67; C16 4.39 -2.03 2.67; C17 3.59 -0.89 2.16; H18 3.69 0.04 2.73; C19 2.14 -1.44 2.08; H20 1.61 -1.13 3.01; C21 2.28 -2.99 2.11; H22 1.52 -3.48 2.74; C23 3.67 -3.20 2.58; H24 4.05 -4.17 2.90; Al(s) -1.18 -1.57 0.07; Al(s) 0.99 1.69 0.07; Al(s) -1.73 1.15 0.04; Al(s) 1.54 -1.04 0.08; Al(s) 4.32 -0.54 0.21; Al(s) 2.15 -3.80 0.19"}}, "notes": ["Whatever has over nine atoms other than H is in a wider cell than the rest. Each energy is taken against its own cell's clean slab."], "doubts": ["Some of these results are doubtful; see the notes after them."], "notes_on_the_results": {"doubts": ["Al(C2H5)(EtCp)* has a ring that lies on the slab, and holds its Al by only one carbon, so it's well on the way to splitting.", "On a rigid slab the saddle has no imaginary mode, so its lowest one is left out of the rates."]}, "run_times": ["a search for a fragment's poses with the learned potential PET-MAD (168 atoms): 1,678 s on 16 vCPUs (AMD EPYC).", "a search for a step's saddles with the learned potential PET-MAD, 2 runs (168 atoms): 1,585 to 2,198 s each on 16 vCPUs (AMD EPYC).", "rev-vdW-DF2 search for a saddle and its ends in our DFT code, with the learned potential PET-MAD choosing the steps, 3 runs (168 atoms): 526 to 3,680 s each on 16 vCPUs (AMD EPYC, Intel Xeon).", "rev-vdW-DF2 relaxation of a slab in our DFT code (144 atoms): 128 s on 16 vCPUs (Intel Xeon).", "rev-vdW-DF2 single point on a slab in our DFT code, with a search for lower electronic states, 2 runs (144 atoms): 99 to 707 s each on 16 vCPUs (AMD EPYC, Intel Xeon).", "r²SCAN+rVV10 single point on a slab in our DFT code, with a search for lower electronic states, 2 runs (144 to 168 atoms): 318 to 380 s each on 16 vCPUs (AMD EPYC, Intel Xeon).", "optB88-vdW single point on a slab in our DFT code, with a search for lower electronic states, 2 runs (144 to 168 atoms): 102 to 338 s each on 16 vCPUs (AMD EPYC, Intel Xeon).", "RPBE single point on a slab in our DFT code, with a search for lower electronic states, 2 runs (144 to 168 atoms): 76 to 187 s each on 16 vCPUs (AMD EPYC, Intel Xeon).", "searches for saddles and their ends with a learned potential, and not DFT (168 atoms): 26 s on one shared H100.", "a run of our DFT code that needed more memory (168 atoms): 438 s on 16 vCPUs (Intel Xeon).", "rev-vdW-DF2 single point on a slab in our DFT code, with a search for lower electronic states (168 atoms): 527 s on 32 vCPUs (AMD EPYC).", "rev-vdW-DF2 force constants of an adsorbate by finite differences in our DFT code, 4 runs (168 atoms): 1,158 to 1,688 s each on 16 vCPUs (AMD EPYC)."]}